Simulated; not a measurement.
{"formula": "Pd12Au6Al", "space_group": "R-3", "property": "Mössbauer parameters", "of": {"nucleus": "197Au"}, "method": {"name": "r²SCAN", "program": "dft", "known_error": "Those of linear gold(I) were 11 to 38% too small, and those of square-planar gold(III) up to 1.9 mm/s off, most of all where the measured one is near zero."}, "notes": ["Spin–orbit coupling is left out, which can move the gradients at and beside Au. In our tests it moved some heavy elements' by next to nothing, and Bi's in Bi₂Se₃ by over half."], "structure": {"cell": {"a": 12.236, "c": 6.872}, "sites": [["Pd", "18f", 0.0174, 0.1371, 0.6721], ["Pd", "18f", 0.0761, 0.5628, 0.6653], ["Au", "18f", 0.0338, 0.2795, 0.3369], ["Al", "3a", 0, 0, 0]], "relaxed_in": "r²SCAN", "starting_structure": "a guess, made by putting other elements into a known structure and scaling its cell"}, "values": {"sites": {"Au": {"isomer_shift_mm_per_s": null, "quadrupole_splitting_mm_per_s": -0.17, "Vzz_1e21_V_per_m2": -1.58, "asymmetry": 0.09, "Vzz_axis": "at 65° to its shortest bond (to Pd)"}}}, "ground_state": {"method": "r²SCAN", "program": "dft", "energy_above_hull_meV_per_atom": 13, "magnetic_order": "none"}, "notes_on_the_results": {"notes": ["The parameters are for atoms at rest. Velocities are for the γ ray of 77.3 keV. The splitting has the sign of eQVzz, for the ground level's tabulated quadrupole moment Q of +547 mb (Stone, IAEA, INDC(NDS)-0833, 2021).", "At Au the isomer shift comes out as +0.57 mm/s.", "By Löwdin's projections in the DFT code, Au's d orbitals hold 9.72 electrons, and dxy + dx²−y² − (dxz + dyz)/2 − dz² is 0.00, with z along the axis of Vzz. These counts move charge from anions to cations, so they compare only between sites with like neighbours, and to about 0.03 electron. A positive imbalance makes Vzz more positive, but uneven p orbitals, which aren't counted, often outweigh it.", "The isomer shift is against a source in Pt, from the density at the nucleus by a straight line that is fitted to the measured shifts of 12 sites. It misses those by nearly a fifth of their range, so the shift isn't given as a value."]}, "run_times": {"this_property": ["r²SCAN single point with electric field gradients (19 atoms, 756 k-points): 32 s on 16 vCPUs (Intel Xeon).", "r²SCAN single point with electric field gradients on a coarser k-mesh as a check (19 atoms, 7×7×7 k-mesh): 1.9 min on 4 vCPUs (Intel Xeon).", "r²SCAN single point (19 atoms, 7×7×7 k-mesh): 53 s on 16 vCPUs (Intel Xeon).", "Together these used 30 vCPU-minutes."]}}